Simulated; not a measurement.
{"series": "The Si adatom on TaSi2 (C40)", "what_changes": "the face", "about": "These values are gathered from the members' own records, and the series may have further members that aren't given here. A pair of members is compared in the methods that have both. The methods disagree on it if two put it in opposite orders, each by more than any stated margin, and it's otherwise too close to tell if one is within that margin. Signs are counted likewise. A percentage is null where the mean size is within the margin. Agreement between methods doesn't show that they're right.", "quantities": [{"quantity": "its migration barrier in the easiest direction, in eV", "methods_and_checks": ["Plane-wave DFT, on the structures of each member's meta-GGA, which began from a learned potential's search. PBEsol and RPBE are single points. A migration barrier is the highest saddle of the lowest route found on which the defect advances without end, over the lowest form that has the same atoms, which needn't lie on that route. The faces are bare and relaxed, and are ideal cuts unless a note says otherwise. A plane's energy here is the mean of an ideal cut's two sides, so a single face of another plane can be lower. This method missed its lab check. The main method differed from 11 measured barriers of a metal's own adatom, on faces of Al, Cu, Ir, Rh and W, by 22% on average (9 too high), and gave no value for 1 more. Our limit for passing is 20%. Vacancies, formation energies and compounds' faces are unchecked."], "members": [{"member": "(10-10)", "note": "Its cell has 126 sites. In r²SCAN the Si adatom on (10-10) rests at 0 K as Si vacancy and 2 × Si adatom, which is 0.55 eV lower, and its barrier counts from there. From the route's own lowest form its barrier is 0.82 eV in r²SCAN. Its face's top atoms have shifted, to a form that DFT puts under the ideal cut. The potential's search left paths untried or unsettled that might be lower across [010]. In r²SCAN the Si adatom on (10-10) forms for under 0.15 eV, so in equilibrium this face wouldn't stay in this form.", "r²SCAN": 1.37, "PBEsol": 1.18, "RPBE": 1.23}, {"member": "(10-11)", "note": "Its cell has 72 sites. Its face's top atoms have shifted, to a form that DFT puts under the ideal cut.", "r²SCAN": 0.52, "PBEsol": 0.59, "RPBE": 0.49}, {"member": "(10-12)"}, {"member": "(11-20)", "note": "Its cell has 72 sites. In r²SCAN the Si adatom on (11-20) forms for under 0.15 eV, so in equilibrium this face wouldn't stay as it was cut. In r²SCAN the Ta vacancy on (11-20) forms for under 0.15 eV, so in equilibrium this face wouldn't stay as it was cut.", "r²SCAN": 1.41, "PBEsol": 1.27, "RPBE": 1.17}]}]}